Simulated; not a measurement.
{"formula": "CsGdCdS3", "space_group": "Cmcm", "property": "Bader charges", "method": {"name": "r²SCAN+rVV10, with Bader's analysis of the density", "program": "our DFT code", "known_error": "In our tests on over 100 crystals, our DFT code's and VASP's mean charges of an element differed by 0.01 e in the median, and by about 0.3 e at most, in perchlorates, where our DFT code's match a calculation with all the electrons."}, "notes": ["A Bader charge is not an oxidation state: in a salt it's usually smaller, and in an alloy it also counts how the atoms share the space.", "Our own script averages the atoms' charges, and gives any maximum of the density on a bond between two like atoms of a non-metal or metalloid to those atoms.", "The remaining notes are on the crystal's structure and ground state.", "The gap in r²SCAN+rVV10 is typically 20 to 30% too narrow, by our tests.", "r²SCAN+rVV10 can choose the wrong magnetic order, or give one to a crystal that really has none."], "values": {"mean_charges_e": {"Cs": 0.83, "Gd": 1.93, "Cd": 0.77, "S": -1.18}, "mean_basin_volumes_Å3": {"Cs": 37.4, "Gd": 16.7, "Cd": 18.7, "S": 32.8}}, "structure": {"cell": {"a": 4.149, "b": 15.3, "c": 10.797}, "sites": [["Cs", "4c", 0, 0.2613, 0.25], ["Gd", "4a", 0, 0, 0], ["Cd", "4c", 0, 0.5443, 0.25], ["S", "4c", 0, 0.9452, 0.25], ["S", "8f", 0, 0.3813, 0.5461]], "relaxed_in": "r²SCAN+rVV10", "starting_structure": "a calculated one, made by putting other elements into a structure from the Materials Project or the Crystallography Open Database and relaxing it with the learned potential PET-OMat"}, "ground_state": {"method": "r²SCAN+rVV10", "program": "our DFT code", "energy_above_hull_meV_per_atom": 9, "magnetic_order": "antiferromagnetic"}, "run_times": {"this_property": ["Our DFT code, r²SCAN+rVV10 single point with Bader charges (24 atoms, 72 k-points, spin-polarised): 66 s on 16 vCPUs (Intel Xeon)."]}}